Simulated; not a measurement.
{"formula": "EuPt4Ge12", "space_group": "Im-3", "property": "magnetic ground state among collinear orders", "method": {"name": "r²SCAN", "program": "dft", "known_error": "On compounds whose moments are Eu's in our tests, it told rightly whether a magnet has a net moment or is an antiferromagnet in 40 of 65, gave a net moment to 25 of the 51 antiferromagnets, and gave moments to all 6 that have no magnetic order. Its competing phases and elements may have used any of our builds. Put on one zero, their energies agreed within 0.13 meV per atom in nine of ten, but about one magnetic run in fifty ended in another state."}, "notes": ["The moments are spins alone, and a site's is that within a sphere whose radius is about 0.4 of its atom's shortest bond.", "The values with spin–orbit coupling rest on a further run, with no atom moved and the spins started along c. All the others leave it out.", "r²SCAN puts Eu's filled 4f levels too high, which narrows the gap of a compound of divalent Eu or closes it, and its volume can be 5% too small.", "r²SCAN can choose the wrong magnetic order in a metal."], "caution": "Some of these results are doubtful; see the notes after them.", "structure": {"cell": {"a": 8.66}, "sites": [["Eu", "2a", 0, 0, 0], ["Pt", "8c", 0.25, 0.25, 0.25], ["Ge", "24g", 0, 0.1499, 0.3541]], "relaxed_in": "r²SCAN", "starting_structure": "a calculated one from the Materials Project"}, "values": {"magnetic_order": "antiferromagnetic", "kind_of_order_is_decided_in_this_method": true, "net_moment_μB_per_formula_unit": 0.0, "site_moments_μB": {"Eu": [6.79, -6.79]}, "with_spin_orbit": {"sizes_of_spin_moments_μB": {"Eu": 6.76}}, "without_it_on_the_same_k_points": {"sizes_of_spin_moments_μB": {"Eu": 6.79}}, "list_of_orders": [{"order": "the ground state's order (spins opposed in half of the Eu–Eu pairs at 7.50 Å)", "energy_meV_per_magnetic_atom": -8.5}, {"order": "spins opposed in all of the Eu–Eu pairs at 7.50 Å", "energy_meV_per_magnetic_atom": -6.2}, {"order": "parallel spins", "energy_meV_per_magnetic_atom": 0}]}, "measured": ["The measured magnetic order is antiferromagnetic, down to 0.48 K, by magnetic susceptibility, on a polycrystal (Nicklas et al., arXiv:1007.3844, 2010).", "A real order can be non-collinear, or repeat over a longer distance than any of the few arrangements that are calculated."], "ground_state": {"method": "r²SCAN", "program": "dft", "energy_above_hull_meV_per_atom": 24}, "notes_on_the_results": {"notes": ["By their coarse meshes of k-points, the list's energies can be several meV off.", "Spins are opposed in half of the Eu–Eu pairs at 7.50 Å and in 2/3 at 8.66 Å. The spins form alternating (110) layers, 6.1 Å apart. With its spins parallel, the net moment is 6.69 μB per formula unit, which counts the spin outside the spheres too.", "This is the lowest state found from three collinear starts. The list's distances and energies, per Eu, are from rougher runs with fewer k-points, on the structure relaxed from parallel spins. With the full k-points, and relaxed only where that promised a gain, this state lies 6.1 meV per Eu below parallel spins. Relaxing this order promised next to no gain, so its structure is the one to which the parallel start relaxed.", "By our own fit to the orders' energies, the Eu–Eu pairs at 7.50 Å favour opposed spins, yet this order has half of them parallel. So a non-collinear order, which this search leaves out, is likely to be lower."]}}